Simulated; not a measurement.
{"formula": "CsAlF4·2H2O", "space_group": "C2/c", "property": "band gap under pressure", "method": {"name": "r²SCAN, from cells of slightly less and more volume with the shape and atoms relaxed, at 0 K", "program": "dft", "known_error": "In our tests of r²SCAN on nine mostly stiff crystals without moments, the gap's dE/d ln V was on average 1.0 eV from the measured one and its dE/dP 7 meV per GPa, though a soft crystal's error per GPa can be many times that."}, "notes": ["The remaining notes are on the crystal's structure and ground state.", "The gap in r²SCAN is typically 20 to 30% too narrow, by our tests."], "values": {"gap_slope_with_pressure_meV_per_GPa": 126, "gap_slope_with_log_volume_eV": -3.96, "least_direct_gap_slope_with_log_volume_eV": -4.44, "hydrostatic_bulk_modulus_GPa": 31.3}, "structure": {"cell": {"a": 11.498, "b": 6.65, "c": 8.828, "beta": 123.4}, "sites": [["Cs", "4e", 0, 0.2269, 0.25], ["Al", "4c", 0.25, 0.25, 0], ["O", "8f", 0.1425, 0.3423, 0.7517], ["H", "8f", 0.0548, 0.2731, 0.6623], ["H", "8f", 0.1829, 0.4054, 0.689], ["F", "8f", 0.092, 0.1695, 0.9757], ["F", "8f", 0.2313, 0.4964, 0.0709]], "relaxed_in": "r²SCAN", "starting_structure": "a calculated one from the Materials Project"}, "ground_state": {"method": "r²SCAN", "program": "dft", "energy_above_hull_meV_per_atom": 0, "band_gap_eV": 7.33, "magnetic_order": "none"}, "notes_on_the_results": {"notes": ["With 2% less and more volume (steps of 0.02 in ln V), and the shape and atoms relaxed, the pressure changes by +0.65 and −0.60 GPa, which is a bulk modulus of 31.3 GPa. Each 1% of volume changes a by 0.12%, b by 0.54% and c by 0.34%, and the angles too.", "The r²SCAN gap changes by +79 meV when squeezed and by −79 meV when stretched, so dE/d ln V is −3.96 eV and dE/dP is 126.4 meV per GPa.", "The least direct gap changes by +89 meV when squeezed and by −88 meV when stretched, so its dE/d ln V is −4.44 eV and its dE/dP is 141.7 meV per GPa."]}, "run_times": {"this_property": ["r²SCAN relaxation in a fixed cell, 9 runs (24 atoms, 144 k-points): from 13 s (1 step) to 30 s (5 steps) on 16 vCPUs (AMD EPYC), summing to 3.2 min.", "r²SCAN single point with band energies, 3 runs (24 atoms, 36 k-points): from 8 s (bands at 51 k-points) to 9 s (bands at 47 k-points) on 16 vCPUs (AMD EPYC), summing to 26 s.", "Together these used 58 vCPU-minutes."]}}